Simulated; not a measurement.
{"formula": "C10H13N3O3", "space_group": "P-1", "property": "orbital make-up of the electronic states", "method": {"name": "r²SCAN+rVV10, with Löwdin's projections of the states", "program": "our DFT code", "known_error": "In our tests on 61 crystals, our DFT code and VASP agreed within 0.05 eV on a centre and 1 point on a share nine times in ten, but another choice of orbitals often changes a share by 10 to 60% of itself, and typically moves a centre by 0.1 eV, or by 0.3 for an early metal's d and 0.7 for a metal's p."}, "notes": ["Our DFT code projects the states on free atoms' orbitals, made orthogonal by Löwdin's method, and our own script averages over energy, so counts and shares are approximate.", "A shell's centre is the mean energy of the middle 80% of its filled states, over all its element's atoms, and its marks are the means around their 10% and 90% points. Its count includes its share of the bonds, so a formally empty shell has one too.", "Energies are from the valence-band top, and states are counted down to −12 eV. A shell may have gaps between its marks, so its centre is a mean and needn't be a level. Weight in a distant band can pull a mark far out, and the centre too.", "The shares of the highest filled and the lowest empty state are means over any states that are degenerate with them. Those within 0.3 eV can differ, since a flatter band nearby can outweigh that state.", "The rest of the states lies in shells that aren't named, such as most elements' outer s, or in no orbital, as between the atoms."], "caution": "Some of these results are doubtful; see the notes after them.", "values": {"filled_shells": {"C 2p": {"electrons_per_atom": 2.7, "centre_eV": -5.61, "lower_mark_eV": -9.6, "upper_mark_eV": -2.1}, "H 1s": {"electrons_per_atom": 0.6, "centre_eV": -6.2, "lower_mark_eV": -10.3, "upper_mark_eV": -3.6}, "O 2p": {"electrons_per_atom": 4.5, "centre_eV": -3.84, "lower_mark_eV": -8.6, "upper_mark_eV": -1.5}, "N 2p": {"electrons_per_atom": 3.1, "centre_eV": -6.36, "lower_mark_eV": -10.2, "upper_mark_eV": -1.1}}, "shares_within_0.3_eV_of_the_valence_band_top_percent": {"C 2p": 50, "N 2p": 32, "O 2p": 15, "H 1s": 2, "the rest": 2}, "shares_within_0.3_eV_of_the_conduction_band_bottom_percent": {"O 2p": 36, "N 2p": 33, "C 2p": 27, "H 1s": 1, "the rest": 3}, "shares_of_the_highest_filled_state_percent": {"C 2p": 50, "N 2p": 32, "O 2p": 15, "H 1s": 1, "the rest": 2}, "shares_of_the_lowest_empty_state_percent": {"O 2p": 36, "N 2p": 33, "C 2p": 26, "H 1s": 1, "the rest": 3}}, "structure": {"cell": {"a": 6.382, "b": 6.811, "c": 11.317, "alpha": 88.72, "beta": 89.57, "gamma": 88.61}, "sites": [["C", "2i", 0.1523, 0.2109, 0.1716], ["C", "2i", 0.225, 0.4906, 0.6323], ["C", "2i", 0.2354, 0.2929, 0.6705], ["C", "2i", 0.2414, 0.5363, 0.5145], ["C", "2i", 0.2586, 0.1426, 0.5886], ["C", "2i", 0.2568, 0.8752, 0.1299], ["C", "2i", 0.2702, 0.3865, 0.4302], ["C", "2i", 0.2746, 0.1873, 0.47], ["C", "2i", 0.306, 0.7266, 0.0372], ["C", "2i", 0.3473, 0.3006, 0.2245], ["H", "2i", 0.0566, 0.1476, 0.2426], ["H", "2i", 0.0584, 0.3237, 0.1252], ["H", "2i", 0.1979, 0.6057, 0.0476], ["H", "2i", 0.2103, 0.0861, 0.0019], ["H", "2i", 0.2059, 0.6039, 0.6973], ["H", "2i", 0.2349, 0.6879, 0.483], ["H", "2i", 0.2627, -0.0085, 0.6202], ["H", "2i", 0.2845, 0.5842, 0.2916], ["H", "2i", 0.2927, 0.7881, 0.948], ["H", "2i", 0.2886, 0.0698, 0.4071], ["H", "2i", 0.4343, 0.3792, 0.1559], ["H", "2i", 0.4504, 0.1825, 0.2589], ["H", "2i", 0.4652, 0.6682, 0.0506], ["O", "2i", 0.1937, 0.3789, 0.8643], ["O", "2i", 0.2468, 0.0707, 0.8256], ["O", "2i", 0.259, 0.8317, 0.2372], ["N", "2i", 0.2079, 0.0573, 0.0905], ["N", "2i", 0.2242, 0.2456, 0.7919], ["N", "2i", 0.2948, 0.4378, 0.316]], "relaxed_in": "r²SCAN+rVV10", "starting_structure": "a measured one from the Crystallography Open Database"}, "ground_state": {"method": "r²SCAN+rVV10", "program": "our DFT code", "energy_above_hull_meV_per_atom": 255, "magnetic_order": "none"}, "notes_on_the_results": {"notes": ["What a shell has below the lowest energy that is counted, as in the 2s bands of N, O and F, is left out, so its count can be short. That limit may run through a band here, so the marks and centres of H 1s and N 2p may depend on it.", "The remaining notes are on the crystal's structure and ground state.", "Its volume ends 8% smaller than in the measured structure from which it began. The calculation leaves out thermal and zero-point expansion.", "In our tests on crystals of molecules, so narrow a gap in r²SCAN+rVV10 was typically 25 to 40% narrower than HSE06's, which may itself be too narrow."]}, "run_times": {"this_property": ["Our DFT code, r²SCAN+rVV10 single point with density of states (58 atoms, 48 k-points, 360-point k-mesh for the density of states): 2.5 min on 16 vCPUs (Intel Xeon)."]}}